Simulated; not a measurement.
{"formula": "La2RuN3", "space_group": "Immm", "property": "Mössbauer parameters", "of": {"nucleus": "99Ru"}, "method": {"name": "r²SCAN", "program": "dft", "known_error": "In our tests its isomer shifts missed 11 measured ones by 0.06 mm/s on average, of a range of 1.9."}, "notes": ["The parameters are for atoms at rest. Velocities are for the γ ray of 89.4 keV. The coupling is eQVzz, for the excited level's tabulated quadrupole moment Q of +231 mb (Stone, IAEA, INDC(NDS)-0833, 2021).", "The hyperfine field rests on the calculated magnetic order, leaves out its orbital and dipolar parts, which can be as large, and isn't given as a value. In our tests on two oxides, with parallel spins, it was 0.9 and 2.9 times the measured one.", "The isomer shift is against Ru metal, from the density at the nucleus by a straight line that is fitted to the measured shifts of 11 sites. Four of those are complex ions, which we calculated in salts of our own choice. We haven't compared this nucleus's calculated couplings with measured ones.", "The gradients are those of the magnetic state, whose order, uneven filling of the orbitals or slight distortion can give a site a gradient or an asymmetry that the structure's symmetry forbids.", "The gradient at Ru depends on how its open d shell is filled, which spin–orbit coupling, left out here, can change. In our tests on four salts of Fe with nearly degenerate d orbitals, the splittings were mostly 1.6 to 3 times too large.", "The remaining notes are on the crystal's structure and ground state.", "r²SCAN can give a metal moments that are too large, or that the real one lacks, and can choose the wrong order."], "caution": "The crystal's structure or ground state is in some doubt; see the notes after the results.", "structure": {"cell": {"a": 3.694, "b": 3.88, "c": 13.013}, "sites": [["La", "4i", 0, 0, 0.3519], ["Ru", "2a", 0, 0, 0], ["N", "2d", 0.5, 0, 0.5], ["N", "4i", 0, 0, 0.1606]], "relaxed_in": "r²SCAN", "starting_structure": "a calculated one, made by putting other elements into a structure from the Materials Project or the Crystallography Open Database and relaxing it with the learned potential PET-OMat"}, "values": {"sites": {"Ru": {"isomer_shift_mm_per_s": 0.01, "quadrupole_coupling_mm_per_s": 1.23, "Vzz_1e21_V_per_m2": 15.9, "asymmetry": 0.57, "Vzz_axis": "along a", "contact_hyperfine_field_T": null}}}, "ground_state": {"method": "r²SCAN", "program": "dft", "energy_above_hull_meV_per_atom": 0, "magnetic_order": "antiferromagnetic"}, "notes_on_the_results": {"notes": ["At Ru the calculation gives a contact hyperfine field of size 24.9 T.", "By Löwdin's projections, Ru's d orbitals hold 6.68 electrons, and dxy + dx²−y² − (dxz + dyz)/2 − dz² is −0.60, with z along the axis of Vzz. These counts move charge from anions to cations, so they compare only between sites with like neighbours, and to about 0.03 electron. A positive imbalance makes Vzz more positive, but uneven p orbitals, which aren't counted, often outweigh it.", "The remaining notes are on the crystal's structure and ground state.", "The ground state's bands, in r²SCAN, touch or overlap only slightly, and that functional can close a real gap.", "The ground state leaves out spin–orbit coupling, which is strong on Ru, and can change or remove the moments, and with them the order and any gap."]}, "run_times": {"this_property": ["r²SCAN single point with electric field gradients, 2 runs (12 atoms, spin-polarised): 35 s (504 k-points) and 55 s (972 k-points) on 16 vCPUs (AMD EPYC).", "r²SCAN single point (12 atoms, 504 k-points, spin-polarised): 35 s on 16 vCPUs (AMD EPYC).", "Together these used 33 vCPU-minutes."]}}